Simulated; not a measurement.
{"formula": "SrVF5", "space_group": "C2/c", "property": "band gap and magnetic moments under pressure", "method": {"name": "r²SCAN+U (U = 1 eV on V), from cells of slightly less and more volume with the shape and atoms relaxed, at 0 K", "program": "dft", "known_error": "In our tests of r²SCAN on nine mostly stiff crystals without moments, the gap's dE/d ln V was on average 1.0 eV from the measured one and its dE/dP 7 meV per GPa, though a soft crystal's error per GPa can be many times that, and those tests say nothing of a magnet's slopes."}, "notes": ["The remaining notes are on the crystal's structure and ground state.", "In our tests on five chlorides and bromides, the gap in r²SCAN with a U was up to 1.5 eV too narrow. We have tested no fluoride, whose gap may be several eV too narrow.", "r²SCAN+U can choose the wrong magnetic order, or give one to a crystal that really has none."], "caution": "Some of these results are doubtful; see the notes after them.", "values": {"gap_slope_with_pressure_meV_per_GPa": -3.8, "gap_slope_with_log_volume_eV": 0.27, "least_direct_gap_slope_with_log_volume_eV": 0.27, "log_moment_slope_with_log_volume": 0.08, "hydrostatic_bulk_modulus_GPa": 69.6}, "structure": {"cell": {"a": 9.391, "b": 6.699, "c": 7.906, "beta": 115.07}, "sites": [["Sr", "4e", 0, 0.4508, 0.25], ["V", "4a", 0, 0, 0], ["F", "4e", 0, 0.0709, 0.25], ["F", "8f", 0.0108, 0.2859, 0.9711], ["F", "8f", 0.2212, 0.0173, 0.6133]], "relaxed_in": "r²SCAN+U (U = 1 eV on V)", "starting_structure": "a calculated one from the Alexandria database"}, "ground_state": {"method": "r²SCAN+U", "program": "dft", "energy_above_hull_meV_per_atom": 21, "band_gap_eV": 1.89, "magnetic_order": "antiferromagnetic"}, "notes_on_the_results": {"notes": ["With 2% less and more volume (steps of 0.02 in ln V), and the shape and atoms relaxed, in the same magnetic order, the pressure changes by +1.42 and −1.36 GPa, which is a bulk modulus of 69.6 GPa. Each 1% of volume changes a by 0.22%, b by 0.38% and c by 0.33%, and the angles too.", "The r²SCAN+U gap changes by −6 meV when squeezed and by +5 meV when stretched, so dE/d ln V is 0.27 eV and dE/dP is −3.8 meV per GPa.", "The gap stays direct, so the least direct gap has nearly the same slope.", "The integral of the spin density's size, which is 0.30 μB per atom, changes by −0.16% when squeezed and by +0.16% when stretched, so d ln m/d ln V is 0.08.", "A slope of under 1 eV in the volume is within the method's error, so even its sign is unsure.", "The remaining notes are on the crystal's structure and ground state.", "The crystal lies 21 meV per atom above another structure of this formula, a measured one (COD 1534687) in space group P2_1/c."]}, "run_times": {"this_property": ["r²SCAN+U relaxation in a fixed cell, 9 runs (14 atoms, 196 k-points, spin-polarised): from 26 s (1 step) to 81 s (5 steps) on 16 vCPUs (AMD EPYC), summing to 8.8 min.", "r²SCAN+U single point with band energies, 3 runs (14 atoms, 196 k-points, spin-polarised): from 31 s (bands at 93 k-points) to 34 s (bands at 98 k-points) on 16 vCPUs (AMD EPYC), summing to 97 s.", "Together these used 2.8 vCPU-hours."]}}